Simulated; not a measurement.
{"fragment": "COOH", "formula": "CHO2", "covered_by": "CO*, 10 in the cell, or 9.9 a nm²", "face": "Rh(111)", "about": "Part of a network of reactions for the thermal atomic layer deposition of Rh on itself. The slab was cut from the crystal at rev-vdW-DF2's lattice (a = 3.811 Å), and is 6.6 Å thick, with its lowest 50% of atoms held. In rev-vdW-DF2's tests of this slab with Cl, CO and an adatom, a finer k-mesh than the energies' moved an energy of adsorption by up to 0.01 eV (0.6%), a wider cell (where the site was the same) by 0.04 eV (2.1%), and more held layers by 0.06 eV (3.0%), where the percentages are of those energies' mean size. The clean slab has no moment in rev-vdW-DF2, but r²SCAN+rVV10 has a magnetic state that is 3 meV an atom lower, which isn't used.", "method": "Plane-wave PAW DFT in our DFT code. rev-vdW-DF2 made the structures and vibrations, from starts that learned potentials proposed, and r²SCAN+rVV10, optB88-vdW and RPBE are single points on those structures. optB88-vdW is close kin to rev-vdW-DF2, so their agreement shows little. RPBE has no dispersion, so it binds large fragments too weakly, to the slab and to each other. A star marks what is adsorbed. Energies are electronic, with no zero-point energy unless they say so. PET-MAD ran with D3 dispersion. The slab is Rh64, with its lowest 32 atoms held, in a cell of 1.01 nm² by 22.5 Å, with a dipole correction. Its k-mesh is 2×2 shifted for structures and 3×3 shifted for energies, which are extrapolated from a Gaussian smearing of 0.2 eV. Each energy had a search for lower electronic states. rev-vdW-DF2's also tested for a magnet, and the other methods have spin only where it found one. In a bond or a structure the slab's atoms are marked (s) and the layer's (l), and z is from the slab's highest atom under the layer alone. Atoms count as bonded within 1.22 times the sum of their covalent radii plus 0.1 Å, and hollows of different stacking aren't told apart. Wavenumbers are with the slab held still, so by the reduced mass the stretch of a bond to one of its atoms is too low, by up to about half where that atom is much the lighter. The layer is held still too, so the stretch of a heavy atom's bond to one of its light atoms can be several times too low. The layer's copies are spectators, and whatever the equation names is added to them. Every structure has that same count, which stay whole on the slab but are arranged anew, and its energy is taken against the layer alone, as its own search arranged it, which needn't be the lowest way. What is added can squeeze the spectators into the rest of a small cell, which can cost more than on a wide face at this coverage. Only a metal atom that is added, bare or in a complex, may bond to spectators, and not if one of its ligands is their like. Any other bond to one counts as another species, and so as another step. Whether such a layer would form, or last at a process's temperature, isn't tested here.", "the_layer_alone_in_rev-vdW-DF2": {"copies_by_their_bonds": {"C to 3 Rh": 6, "C to 2 Rh": 2, "C to 1 Rh": 2}}, "known_errors": ["Against 9 binding energies of H, O and small molecules on Ru, Rh and Ir, derived from measurements, the mean absolute error was 0.33 eV (29% of the mean size) in rev-vdW-DF2, 0.49 (43%) in r²SCAN+rVV10, 0.33 (29%) in optB88-vdW and 0.29 (25%) in RPBE. In rev-vdW-DF2, all of them were too strong. RPBE's error is mostly that of NH₃ and two alkanes, which it binds too weakly or not at all. In rev-vdW-DF2, 7 differences between them of over 0.2 eV (0.61 on average) were 25% off, and 100% had the right sign. So rev-vdW-DF2 missed our pass mark (0.2 eV and 25%, with differences under 50% off and 85% right in sign). Trends between faces are barely tested. No measured case had a halogen, a precursor or a large ligand, or was on Mo or a compound.", "That check is of clean faces. Among spectators only two values were checked, water's binding among O on Ru and CO's barrier to burning among O on Rh (with 0.44 of a layer, against the measured 0.5), and the mean absolute error was 0.18 eV (20% of the mean size) in rev-vdW-DF2, 0.33 (37%) in r²SCAN+rVV10, 0.18 (21%) in optB88-vdW and 0.27 (30%) in RPBE. These are too few for a pass.", "A lower arrangement may exist. A fragment that is no step's reactant has seldom had such a start.", "Of 161 random states and tops on covered faces, a search twice as long from another seed found one lower by over 0.1 eV for 29 (18%), by 1.12 eV at most, and only a higher one for 25. It found one for 1 of the 2 that had none.", "In 14 random cases with no spin in the narrower cells, VASP's r²SCAN+rVV10 gave the saddles' heights over their two ends within 0.008 eV of this program's on average (1.0% of their mean size), and 0.04 eV at worst."], "search": "The learned potential PET-MAD relaxed 72 starts, and then 32 changes to the lowest. Some were set aside, as it bonded to a spectator (24 starts); it broke up (1 start). Another learned potential relaxed the lowest again. DFT relaxed 5 of the proposed structures.", "reaction": "2 H2O(g) + CH4(g) → COOH* + 3.5 H2(g)", "its_energy_eV": {"covered": {"rev-vdW-DF2": 1.78, "r²SCAN+rVV10": 1.78, "optB88-vdW": 1.69, "RPBE": 3.21, "range": "1.52 eV, 72% of their mean size (0.09 eV without RPBE)", "signs": "agree"}, "clean": {"rev-vdW-DF2": 1.16, "r²SCAN+rVV10": 1.21, "optB88-vdW": 1.09, "RPBE": 2.01}}, "rise_from_the_clean_face_eV": {"rev-vdW-DF2": 0.62, "r²SCAN+rVV10": 0.57, "optB88-vdW": 0.6, "RPBE": 1.2, "range": "0.63 eV, 84% of their mean size (0.05 eV without RPBE)", "signs": "agree"}, "in_rev-vdW-DF2": {"bonded": "O to 1 Rh; C to 2 Rh", "bonded_on_the_clean_face": "O to 1 Rh; C to 1 Rh", "bonds_to_the_slab_Å": {"O1–Rh(s)": [2.08], "C2–Rh(s)": [2.17, 2.17]}, "own_bonds_Å": {"O1–C2": 1.28, "C2–O3": 1.33, "O3–H4": 0.98}, "bader_charge_e": -0.21, "bader_charges_e": {"O1": -0.99, "C2": 1.22, "O3": -1.04, "H4": 0.59}, "work_function_eV": {"the_layer_alone": 7.07, "with_it": 6.96}, "wavenumbers_cm-1": "160 163 239 256 329 333 567 677 1067 1164 1385 3551", "to_the_nearest_spectators_Å": ["H4–O(l) 2.51", "C2–C(l) 2.81", "C2–C(l) 2.82"], "structure_Å": "O1 0.00 0.00 1.80; C2 0.00 -1.26 1.61; O3 0.00 -2.00 2.72; H4 0.00 -2.96 2.50; Rh(s) 0.00 0.57 -0.21; Rh(s) -1.32 -1.75 -0.03; Rh(s) 1.33 -1.75 -0.03; O(l) 0.00 -5.47 2.44; C(l) 2.78 -0.94 1.33; C(l) -2.78 -0.94 1.33"}, "run_times": ["a search for a fragment's layers with the learned potential PET-MAD (104 atoms): 1,546 s on 16 vCPUs (AMD EPYC).", "anneals by molecular dynamics, and relaxations with a learned potential, and not DFT (84 atoms): 80 s on one shared H100.", "relaxations with a learned potential, and not DFT, 2 runs (84 to 88 atoms): 2 s each on one shared H100.", "rev-vdW-DF2 relaxation of a slab in our DFT code, 9 runs (84 to 88 atoms): 51 to 621 s each on 16 vCPUs (AMD EPYC, Intel Xeon).", "rev-vdW-DF2 single point on a slab in our DFT code, with a search for lower electronic states, 4 runs (84 to 88 atoms): 41 to 597 s each on 16 vCPUs (AMD EPYC, Intel Xeon).", "a search for a fragment's poses with the learned potential PET-MAD (68 atoms): 197 s on 16 vCPUs (AMD EPYC).", "a search for a fragment's poses among spectators with the learned potential PET-MAD (88 atoms): 337 s on 16 vCPUs (AMD EPYC).", "r²SCAN+rVV10 single point on a slab in our DFT code, with a search for lower electronic states, 2 runs (84 to 88 atoms): 127 to 231 s each on 16 vCPUs (AMD EPYC).", "optB88-vdW single point on a slab in our DFT code, with a search for lower electronic states, 2 runs (84 to 88 atoms): 59 to 64 s each on 16 vCPUs (AMD EPYC).", "RPBE single point on a slab in our DFT code, with a search for lower electronic states, 2 runs (84 to 88 atoms): 69 to 76 s each on 16 vCPUs (Intel Xeon).", "rev-vdW-DF2 force constants of an adsorbate by finite differences in our DFT code (88 atoms): 624 s on 16 vCPUs (Intel Xeon)."]}